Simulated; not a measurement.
{"formula": "Ti3Ru2Rh", "space_group": "P4/mmm", "property": "Bader charges", "method": {"name": "r²SCAN, with Bader's analysis of the density", "program": "our DFT code", "known_error": "In our tests on over 100 crystals, our DFT code's and VASP's mean charges of an element differed by 0.01 e in the median, and by about 0.3 e at most, in perchlorates, where our DFT code's match a calculation with all the electrons."}, "notes": ["A Bader charge is not an oxidation state: in a salt it's usually smaller, and in an alloy it also counts how the atoms share the space.", "Our own script averages the atoms' charges, and gives any maximum of the density on a bond between two like atoms of a non-metal or metalloid to those atoms.", "Electrons between the atoms, as in an electride, count as an atom's unless the density has a maximum there."], "structure": {"cell": {"a": 3.082, "c": 9.161}, "sites": [["Ti", "1a", 0, 0, 0], ["Ti", "2g", 0, 0, 0.3304], ["Ru", "2h", 0.5, 0.5, 0.1678], ["Rh", "1d", 0.5, 0.5, 0.5]], "relaxed_in": "r²SCAN", "starting_structure": "a calculated one from the Alexandria database"}, "values": {"mean_charges_e": {"Ti": 1.45, "Ru": -1.46, "Rh": -1.43}, "mean_basin_volumes_Å3": {"Ti": 9.2, "Ru": 19.8, "Rh": 19.7}}, "ground_state": {"method": "r²SCAN", "program": "our DFT code", "energy_above_hull_meV_per_atom": 7, "magnetic_order": "none"}, "run_times": {"this_property": ["Our DFT code, r²SCAN single point with Bader charges (6 atoms, 1,014 k-points): 17 s on 4 vCPUs (AMD EPYC)."]}}